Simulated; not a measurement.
{"formula": "GeSb4Te7", "space_group": "P-3m1", "property": "effective masses", "method": {"name": "HSE06 with spin–orbit coupling and without phonons, as the bare bands' conductivity masses, averaged over each edge's carriers at 300 K", "program": "dft"}, "notes": ["The remaining notes are on the crystal's structure and ground state.", "Without spin–orbit coupling, a narrow gap in r²SCAN+rVV10 of a compound of Sb, Te, Hg or Tl can be too wide as well as too narrow.", "With spin–orbit coupling a gap in r²SCAN+rVV10 is usually too narrow, so it needn't be nearer the real one than the gap without."], "caution": "Some of these results are doubtful; see the notes after them.", "values": {"electron_mass_mₑ": 0.097, "electron_mass_in_the_lightest_direction_mₑ": 0.066, "electron_mass_in_the_heaviest_direction_mₑ": 1.9, "electron_density_of_states_mass_mₑ": 0.12, "effective_density_of_conduction_states_at_300_K_per_cm3": 1.1e+18, "hole_mass_mₑ": 0.078, "hole_mass_in_the_lightest_direction_mₑ": 0.054, "hole_mass_in_the_heaviest_direction_mₑ": 0.69, "hole_density_of_states_mass_mₑ": 0.085, "effective_density_of_valence_states_at_300_K_per_cm3": 6.2e+17}, "measured": ["Measured: hole mass 0.46 m_e (conductivity mass, strongly degenerate p-type)."], "structure": {"cell": {"a": 4.269, "c": 24.073}, "sites": [["Ge", "1a", 0, 0, 0], ["Sb", "2d", "1/3", "2/3", 0.1527], ["Sb", "2d", "1/3", "2/3", 0.4176], ["Te", "1b", 0, 0, 0.5], ["Te", "2c", 0, 0, 0.2233], ["Te", "2d", "1/3", "2/3", 0.6532], ["Te", "2d", "1/3", "2/3", 0.9306]], "relaxed_in": "r²SCAN+rVV10", "starting_structure": "a calculated one from the Materials Project"}, "ground_state": {"method": "r²SCAN+rVV10", "program": "dft", "energy_above_hull_meV_per_atom": 2, "magnetic_order": "none"}, "notes_on_the_results": {"notes": ["Electrons at 300 K, from the DFT code's levels in HSE06, with spin–orbit coupling. The sums are on a k-mesh of 67,416 points, which is filled where there are carriers. HSE06's levels were found at 129 distinct points, and give a gap of 0.09 eV. The electrons lie in one valley at A.", "Over all their valleys, the conductivity mass is 0.066 mₑ in the ab plane and 1.90 along c, with a harmonic mean of 0.097. The density-of-states mass is 0.12 mₑ, and so the complexity factor is 1.4, which is that mass over the conductivity mass's harmonic mean in all three directions, both unrounded, to the power 3/2. Among the calculated states within 0.1 eV of the edge, the next band lies at least 0.06 eV higher at the same wavevector.", "The least direct gap is only 0.09 eV. Light masses often go nearly as that gap, and then share HSE06's error in it. Their mean at 300 K can be well above the mass at the edge itself.", "Holes at 300 K, from the DFT code's levels in HSE06, with spin–orbit coupling. The sums are on a k-mesh of 103,968 points, which is filled where there are carriers. HSE06's levels were found at 141 distinct points, and give a gap of 0.09 eV. The holes lie in one valley at A.", "Over all their valleys, the conductivity mass is 0.054 mₑ in the ab plane and 0.69 along c, with a harmonic mean of 0.078. The density-of-states mass is 0.085 mₑ, and so the complexity factor is 1.1, which is that mass over the conductivity mass's harmonic mean in all three directions, both unrounded, to the power 3/2. Among the calculated states within 0.1 eV of the edge, the next band lies at least 0.21 eV lower at the same wavevector."], "on_the_method": {"known_error": "We have no test on so narrow a gap, and in our tests on 15 crystals without moments and with gaps over 1 eV, HSE06's electron masses were typically 10% from the measured ones, while holes' are less sure."}}, "run_times": {"this_property": ["HSE06 single point with band energies (12 atoms, 98 k-points, bands at 5 k-points): 5.2 min on 16 vCPUs (AMD EPYC).", "r²SCAN single point with band energies, 2 runs (12 atoms, 25 k-points, bands at 44 k-points): 17 to 27 s each on 4 vCPUs.", "r²SCAN+SOC single point with band energies, 4 runs (12 atoms, 25 k-points, bands at 22 k-points): 24 to 26 s each on 32 vCPUs (AMD EPYC), summing to 1.7 min.", "HSE06+SOC single point with band energies, 44 runs (12 atoms, 25 k-points): from 3.6 min (bands at 5 k-points) to 29 min (bands at 8 k-points) on 32 vCPUs, summing to 5.6 h.", "Together these used 182 vCPU-hours."]}}